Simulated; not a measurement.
{"material": "amorphous SiO₂/largely crystalline HfO₂ with an oxide layer of 50% La and 50% Pm", "family": "dipole layers between amorphous silica and largely crystalline hafnia", "design": {"dopant": "La", "codopant": "Pm", "share": 50}, "added_cations_1e14_per_cm2": {"La": 3.63, "Pm": 3.63}, "method": "Learned potentials made this structure. NEP89 quenched the two films, and PET-MAD relaxed them, and then, with every mass set to 25 u, melted the middle of the stack at 5000 K, held it at 3200 K for 4.5 ps, cooled it to 1400 K in 9 ps and then to 100 K, and relaxed it. r²SCAN in our DFT code at 500 eV (PAW, Γ point, dipole correction) then relaxed it for up to 12 steps, towards 0.12 eV/Å. Atoms tagged 0 stayed where the potentials put them, and those tagged 2 moved as one body. The undoped stacks' and crystalline oxides' values were calculated beforehand in our DFT code, with the same PAW files. A threshold shift is the vacuum step of a blank, which is the same stack with a layer of HfO₂, less this stack's. The learned potential is poor for open 4f shells, so it melted La in place of Pm, and only the DFT relaxation tells the two apart. There Pm is trivalent, with its 4f electrons held in the core, so their levels are left out of the gap.", "check_against_measurements": "This method missed its check: for six elements, differences between mean shifts were 0.32 V off, where 0.25 was allowed and predicting no change gives 0.44. That supports a large change's direction, and not its size. The other quantities are unchecked. No measured shift was compared for Pm.", "limits": "There is no silicon channel, gate metal or fixed charge, and the layer was put at the interface by hand. The potentials have no explicit long-range electrostatics. PET-MAD's energies favour large dipoles more than r²SCAN's do, so it probably exaggerates differences between layers. The slab's free faces can set its gap. The melt's height is fixed by an assumed volume for each oxide, which the added thickness mostly repeats.", "note": "This is one small glass. Its step scatters from glass to glass by 0.6 to 1.2 V, depending on the layer, so only the mean of many is a prediction. A state's shares are as our DFT code divides it among the atoms, and another division would give other shares.", "caution": "Some of these results are doubtful; see the notes after them.", "zero_of_the_shifts": "The blank only adds HfO₂ to HfO₂, which should shift nothing, yet its vacuum step lies 0.26 ± 0.05 V from that of the stack with no layer, for an unknown cause. So the zero of these shifts is unsure by about that much, and those from the blank were mostly more negative than the measured ones.", "threshold_shift_of_all_cells_V": {"mean": -0.675, "standard_error": 0.064, "cells": 128, "mean_from_the_stack_with_no_layer": -0.411}, "r2SCAN": {"vacuum_step_hafnia_less_silica_eV": -1.609, "slab_gap_eV": 4.429, "highest_filled_state_shares": {"Si": 0.01, "O": 0.91, "Hf": 0.03, "Pm": 0.01, "La": 0.04}, "lowest_empty_state_shares": {"Si": 0.0, "O": 0.29, "Hf": 0.36, "Pm": 0.0, "La": 0.34}, "threshold_shift_V": 0.065, "largest_force_left_eV_per_angstrom": 0.046, "dopants": {"La": {"effective_coordination_number": 4.37, "oxygen_bond_angstrom": 2.373, "share_of_its_oxygens_on_Si": 0.4, "share_of_its_oxygens_on_Hf": 0.75}, "Pm": {"effective_coordination_number": 5.68, "oxygen_bond_angstrom": 2.39, "share_of_its_oxygens_on_Si": 0.35, "share_of_its_oxygens_on_Hf": 0.78}}, "Si_O_Si_bridges": 42, "oxygens_on_one_Si": 12, "O_O_bonds": 0}, "structure_from_the_learned_potentials": {"cell_angstrom": [10.5, 10.5, 29.0], "elements": "Si O Si Si Si O O O O Si O O Si O O O O O Si O O Si O O Si Si O Si O Si O O O O Si O O Si O Si O O O Si Si O Si Si Si O Si O O O Si O O O O O O O O Si O O O O O Si O O Hf O Hf O O O O O O Hf O O O Hf Hf O Hf O O Hf Hf Hf O O Hf O Hf O O Hf Hf Hf O Hf O O O Hf O O Hf Hf Hf O O O O O O Hf O O Hf O O O O O O O O O O Hf O O Hf Hf O O O O Pm O O Pm O O O Pm O La Pm O La La La O O O O O", "tags": "00001001110001000001110011011001110110111000011011000011100110111100100022121212221221212222211121112112212222112212212112211122222111111211111111111111111111111111", "positions_angstrom": [[8.664, 9.329, 6.041], [10.185, 8.838, 5.98], [7.684, 6.596, 5.894], [7.259, 2.282, 8.32], [7.585, 8.333, 11.482], [2.057, 10.131, 5.962], [5.978, 1.662, 7.526], [2.136, 9.172, 10.454], [3.955, 8.482, 12.035], [1.853, 1.788, 8.828], [9.453, 3.037, 5.048], [3.985, 9.291, 7.438], [4.941, 5.082, 6.068], [0.711, 0.582, 8.979], [10.035, 4.465, 7.296], [1.264, 8.725, 8.026], [8.048, 9.364, 7.561], [1.68, 3.224, 8.094], [7.469, 8.053, 8.361], [4.669, 0.661, 12.15], [3.647, 7.394, 9.511], [0.904, 1.719, 11.652], [6.226, 5.941, 5.551], [8.746, 0.332, 5.431], [5.528, 4.61, 9.027], [2.941, 7.798, 10.937], [8.416, 2.32, 7.205], [8.386, 2.683, 11.133], [4.56, 3.68, 9.901], [5.539, 1.998, 5.981], [4.389, 0.881, 5.71], [0.362, 8.073, 12.874], [10.242, 8.936, 10.293], [7.864, 1.863, 9.792], [3.386, 0.126, 6.752], [10.042, 2.568, 11.33], [0.518, 4.976, 9.735], [2.026, 5.938, 5.915], [8.236, 4.353, 11.116], [4.887, 9.729, 11.503], [6.863, 3.824, 8.566], [6.88, 1.986, 5.058], [7.811, 8.13, 5.293], [4.512, 8.522, 8.739], [0.859, 4.606, 8.21], [7.612, 2.133, 12.411], [10.132, 0.345, 16.081], [1.22, 8.806, 6.404], [6.937, 5.366, 11.397], [6.145, 5.753, 10.05], [9.922, 4.499, 5.668], [8.8, 5.603, 5.272], [1.813, 5.718, 7.516], [5.887, 7.891, 8.22], [10.323, 9.229, 11.907], [2.315, 6.544, 11.692], [6.363, 9.235, 11.979], [4.932, 5.23, 7.671], [3.539, 5.602, 5.449], [2.043, 1.993, 10.468], [1.747, 2.334, 12.878], [0.9, 5.006, 5.151], [4.864, 9.672, 9.874], [0.956, 9.506, 9.375], [7.81, 8.244, 9.91], [7.559, 6.786, 11.978], [4.967, 3.49, 5.757], [1.839, 7.519, 5.662], [0.427, 0.228, 12.074], [8.409, 1.913, 5.634], [7.998, 6.759, 7.509], [3.024, 1.074, 7.995], [6.229, 5.229, 22.427], [7.34, 3.479, 22.136], [4.948, 0.191, 19.671], [10.062, 10.477, 21.939], [0.448, 10.124, 17.372], [7.671, 1.73, 23.95], [3.113, 2.362, 16.301], [4.862, 1.727, 23.902], [10.061, 3.472, 21.934], [3.564, 10.476, 23.525], [3.422, 9.954, 18.299], [2.092, 10.476, 22.133], [7.342, 10.481, 22.137], [2.146, 8.438, 17.458], [0.977, 1.726, 22.416], [3.567, 8.189, 16.132], [0.979, 8.726, 22.418], [2.42, 8.728, 23.948], [2.42, 1.729, 23.942], [8.816, 3.477, 23.523], [0.979, 5.225, 22.417], [10.088, 3.519, 19.747], [6.147, 1.747, 20.363], [3.637, 4.926, 19.641], [6.23, 8.731, 22.425], [6.062, 6.797, 18.131], [10.209, 7.004, 19.836], [6.081, 5.188, 20.326], [4.813, 10.479, 21.942], [4.896, 6.802, 19.784], [1.881, 3.026, 14.758], [8.816, 10.479, 23.525], [7.673, 5.228, 23.952], [4.688, 3.684, 16.058], [10.114, 1.728, 23.895], [4.863, 5.228, 23.901], [2.091, 6.976, 22.134], [6.226, 1.73, 22.426], [8.441, 6.985, 16.145], [7.898, 4.295, 16.998], [3.565, 6.976, 23.526], [3.562, 3.476, 23.525], [7.319, 2.296, 17.424], [10.059, 6.976, 21.935], [4.863, 8.726, 23.898], [0.588, 1.555, 15.562], [2.42, 5.226, 23.947], [0.555, 1.703, 20.198], [3.684, 1.838, 19.673], [8.819, 6.977, 23.526], [7.673, 8.733, 23.952], [5.54, 3.29, 17.937], [2.125, 5.326, 18.414], [1.315, 4.816, 14.202], [4.812, 6.977, 21.942], [10.114, 5.225, 23.892], [4.812, 3.477, 21.943], [2.092, 3.478, 22.13], [10.115, 8.722, 23.894], [3.016, 5.023, 16.64], [9.001, 5.281, 19.372], [5.6, 8.747, 20.155], [6.225, 0.469, 18.09], [9.935, 7.638, 14.833], [0.885, 5.25, 20.302], [7.341, 6.98, 22.142], [7.915, 6.155, 17.898], [4.984, 3.43, 19.87], [8.694, 2.273, 18.958], [0.941, 3.658, 18.238], [8.68, 7.913, 18.952], [9.369, 6.007, 13.822], [2.027, 1.491, 18.135], [3.242, 7.249, 18.714], [6.4, 2.574, 15.507], [3.124, 6.374, 14.634], [6.059, 4.688, 12.55], [1.154, 7.562, 15.698], [0.575, 8.793, 20.261], [7.496, 4.91, 14.66], [5.409, 5.447, 15.398], [7.496, 0.456, 14.069], [4.339, 2.897, 11.976], [8.714, 9.227, 12.276], [5.639, 8.886, 16.881], [0.282, 5.476, 11.935], [9.414, 10.39, 19.667], [9.684, 9.723, 14.974], [6.31, 9.478, 14.959], [0.837, 6.894, 18.151], [8.668, 0.995, 16.468], [3.76, 3.631, 14.178]]}, "structure_after_r2SCAN": {"cell_angstrom": [10.5, 10.5, 29.0], "elements": "Si O Si Si Si O O O O Si O O Si O O O O O Si O O Si O O Si Si O Si O Si O O O O Si O O Si O Si O O O Si Si O Si Si Si O Si O O O Si O O O O O O O O Si O O O O O Si O O Hf O Hf O O O O O O Hf O O O Hf Hf O Hf O O Hf Hf Hf O O Hf O Hf O O Hf Hf Hf O Hf O O O Hf O O Hf Hf Hf O O O O O O Hf O O Hf O O O O O O O O O O Hf O O Hf Hf O O O O Pm O O Pm O O O Pm O La Pm O La La La O O O O O", "tags": "00001001110001000001110011011001110110111000011011000011100110111100100022121212221221212222211121112112212222112212212112211122222111111211111111111111111111111111", "positions_angstrom": [[8.664, 9.329, 6.041], [10.185, 8.838, 5.98], [7.684, 6.596, 5.894], [7.259, 2.282, 8.32], [7.472, 8.261, 11.474], [2.057, 10.131, 5.962], [5.978, 1.662, 7.526], [2.037, 9.166, 10.478], [3.96, 8.673, 12.027], [1.859, 1.792, 8.813], [9.453, 3.037, 5.048], [3.985, 9.291, 7.438], [4.941, 5.082, 6.068], [0.699, 0.61, 8.93], [10.035, 4.465, 7.296], [1.264, 8.725, 8.026], [8.048, 9.364, 7.561], [1.68, 3.224, 8.094], [7.469, 8.053, 8.361], [4.776, 0.819, 12.089], [3.648, 7.441, 9.571], [0.838, 1.772, 11.578], [6.226, 5.941, 5.551], [8.746, 0.332, 5.431], [5.46, 4.538, 8.999], [2.958, 7.882, 10.996], [8.416, 2.32, 7.205], [8.46, 2.809, 11.059], [4.465, 3.583, 9.792], [5.539, 1.998, 5.981], [4.389, 0.881, 5.71], [0.436, 8.147, 12.699], [10.126, 9.039, 10.185], [7.866, 1.904, 9.802], [3.386, 0.126, 6.752], [10.115, 2.731, 11.092], [0.549, 5.032, 9.705], [2.026, 5.938, 5.915], [8.188, 4.465, 11.016], [4.897, 9.875, 11.424], [6.839, 3.817, 8.552], [6.88, 1.986, 5.058], [7.811, 8.13, 5.293], [4.512, 8.522, 8.739], [0.859, 4.606, 8.21], [7.932, 2.273, 12.45], [9.943, 0.502, 15.798], [1.22, 8.806, 6.404], [6.781, 5.314, 11.335], [5.99, 5.712, 10.009], [9.922, 4.499, 5.668], [8.8, 5.603, 5.272], [1.813, 5.718, 7.516], [5.887, 7.891, 8.22], [10.244, 9.272, 11.803], [2.451, 6.612, 11.831], [6.407, 9.405, 11.789], [4.932, 5.23, 7.671], [3.539, 5.602, 5.449], [2.07, 1.95, 10.456], [1.649, 2.367, 12.826], [0.9, 5.006, 5.151], [4.804, 9.757, 9.807], [0.918, 9.536, 9.345], [7.82, 8.067, 9.924], [7.113, 6.781, 12.038], [4.967, 3.49, 5.757], [1.839, 7.519, 5.662], [0.238, 0.317, 11.966], [8.409, 1.913, 5.634], [7.998, 6.759, 7.509], [3.024, 1.074, 7.995], [5.978, 5.336, 22.031], [7.09, 3.586, 21.741], [4.69, 0.305, 19.253], [9.811, 10.583, 21.543], [0.232, 10.276, 17.101], [7.421, 1.836, 23.555], [3.003, 2.484, 16.075], [4.612, 1.833, 23.507], [9.81, 3.578, 21.539], [3.314, 10.583, 23.13], [3.158, 10.089, 17.914], [1.842, 10.582, 21.738], [7.092, 10.588, 21.741], [1.916, 8.546, 17.076], [0.726, 1.833, 22.02], [3.323, 8.302, 15.73], [0.728, 8.833, 22.023], [2.17, 8.834, 23.552], [2.169, 1.836, 23.546], [8.566, 3.583, 23.128], [0.728, 5.332, 22.021], [9.888, 3.613, 19.35], [5.89, 1.856, 19.972], [3.407, 5.048, 19.256], [5.979, 8.837, 22.029], [5.836, 6.873, 17.771], [9.985, 7.103, 19.449], [5.848, 5.292, 19.948], [4.562, 10.586, 21.547], [4.654, 6.898, 19.396], [1.715, 3.23, 14.651], [8.565, 10.585, 23.13], [7.423, 5.334, 23.557], [4.541, 3.847, 15.728], [9.864, 1.834, 23.499], [4.612, 5.334, 23.506], [1.84, 7.083, 21.739], [5.976, 1.836, 22.03], [8.212, 7.068, 15.809], [7.72, 4.401, 16.613], [3.315, 7.082, 23.131], [3.312, 3.583, 23.13], [7.101, 2.402, 17.09], [9.809, 7.082, 21.539], [4.612, 8.833, 23.502], [0.415, 1.744, 15.408], [2.169, 5.333, 23.552], [0.351, 1.797, 19.787], [3.434, 1.965, 19.254], [8.568, 7.083, 23.131], [7.422, 8.839, 23.556], [5.384, 3.463, 17.598], [1.892, 5.424, 18.038], [1.12, 4.962, 13.954], [4.561, 7.083, 21.546], [9.864, 5.331, 23.496], [4.561, 3.583, 21.547], [1.841, 3.585, 21.734], [9.864, 8.828, 23.499], [2.751, 5.081, 16.251], [8.794, 5.371, 18.998], [5.34, 8.857, 19.753], [5.986, 0.584, 17.697], [9.706, 7.789, 14.526], [0.667, 5.346, 19.913], [7.09, 7.087, 21.746], [7.69, 6.251, 17.55], [4.731, 3.535, 19.491], [8.464, 2.386, 18.617], [0.739, 3.732, 17.843], [8.458, 8.014, 18.569], [9.177, 6.147, 13.519], [1.796, 1.576, 17.776], [3.036, 7.35, 18.287], [6.21, 2.696, 15.168], [2.931, 6.48, 14.331], [5.962, 4.453, 12.404], [0.91, 7.655, 15.398], [0.344, 8.887, 19.885], [7.326, 5.064, 14.41], [5.223, 5.63, 15.075], [7.229, 0.598, 13.846], [4.092, 2.938, 11.86], [8.682, 8.994, 12.302], [5.395, 8.929, 16.523], [0.229, 5.604, 11.845], [9.194, 10.493, 19.259], [9.554, 9.891, 14.682], [6.217, 9.411, 14.655], [0.621, 6.99, 17.795], [8.459, 1.102, 16.173], [3.552, 3.828, 13.913]]}, "notes_on_the_results": {"known_limit": "Where our DFT code holds a lanthanide's 4f shell in the core, it uses pslibrary's PAW files with an added f projector. That projector was set by agreement with VASP, so a repeat in VASP isn't wholly independent. "}, "run_times": ["melt and quench of 2 cells with the learned potential PET-MAD, 64 runs (164 atoms): 2,078 to 4,706 s each on 4 vCPUs (AMD EPYC, Intel Xeon).", "r²SCAN relaxation in our DFT code, 128 runs (164 atoms): 149 to 1,070 s each on 16 vCPUs (AMD EPYC, Intel Xeon).", "HSE06 single point in our DFT code, 4 runs (164 atoms): 526 to 915 s each on 16 vCPUs (AMD EPYC, Intel Xeon)."]}